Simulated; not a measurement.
{"formula": "K2Mo2O7", "space_group": "P-1", "property": "spin–orbit splittings at the band edges", "method": {"name": "r²SCAN with spin–orbit coupling", "program": "dft", "known_error": "In our tests on 11 semiconductors with no atom heavier than tellurium, r²SCAN's split-off energies were typically 5% under the measured ones (in Carrier and Wei, arXiv:cond-mat/0403409), while its gaps are usually too narrow, and its spin splittings have had only one test against measurement (Sakano et al., arXiv:1205.3005)."}, "notes": ["The bands, and so the gap, were made self-consistent with spin–orbit coupling, with no atom moved.", "The crystal has an inversion, which with time reversal keeps every level twofold, so no band's spins are split.", "Coordinates of k are in the reciprocal axes of the conventional cell.", "The remaining notes are on the crystal's structure and ground state.", "In a wide-gap oxide of Ti, V, Nb, Ta, Mo or W, the gap in r²SCAN is typically 0 to 15% below the measured edge of absorption, by our tests."], "structure": {"cell": {"a": 6.979, "b": 7.244, "c": 7.56, "alpha": 82.08, "beta": 68.34, "gamma": 85.66}, "sites": [["K", "2i", 0.1943, 0.3374, 0.3445], ["K", "2i", 0.2612, 0.8805, 0.0641], ["Mo", "2i", 0.2531, 0.4121, 0.8074], ["Mo", "2i", 0.3269, 0.8497, 0.5535], ["O", "2i", 0.0109, 0.5901, 0.1492], ["O", "2i", 0.1183, 0.9608, 0.7107], ["O", "2i", 0.2136, 0.708, 0.4531], ["O", "2i", 0.3232, 0.2703, 0.9814], ["O", "2i", 0.3511, 0.6494, 0.7665], ["O", "2i", 0.3789, 0.3142, 0.593], ["O", "2i", 0.4431, 0.0312, 0.3579]], "relaxed_in": "r²SCAN", "starting_structure": "a measured one from the Crystallography Open Database"}, "values": {"r²SCAN_gap_without_the_coupling_eV": 3.81, "r²SCAN_gap_with_the_coupling_eV": 3.8, "valence_top_at": "zone-boundary point k = (0.5, 0.5, 0.5)", "conduction_bottom_at": "near k = (0.54, 0.33, 0.42)", "valence_spin_splitting_meV": 0, "valence_spin_splitting_coefficient_α_eV_Å": 0, "conduction_spin_splitting_meV": 0, "conduction_spin_splitting_coefficient_α_eV_Å": 0}, "ground_state": {"method": "r²SCAN", "program": "dft", "energy_above_hull_meV_per_atom": 0, "magnetic_order": "none"}, "notes_on_the_results": {"notes": ["Without the coupling, neither edge is a threefold level that lies clear of the other bands, so no split-off energy is given."]}, "run_times": {"this_property": ["r²SCAN+SOC single point with band energies (22 atoms, 36 k-points, with a search for the band edges over many further k-points): 22 s on 16 vCPUs (AMD EPYC)."]}}